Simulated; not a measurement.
{"formula": "LiNi(SO4)2", "space_group": "P1", "property": "orbital make-up of the electronic states", "method": {"name": "r²SCAN+U (U = 2.4 eV on Ni), with Löwdin's projections of the states", "program": "our DFT code", "known_error": "In our tests on eleven compounds of Cr to Ni, VASP's U, which acts on other orbitals than our DFT code's, gave the d states 1 to 9 points more of the valence edge, in one made the lowest empty state another band's, and moved the d states' centre up by up to 0.4 eV and the anion's p down by up to 0.6 in the five where those were compared, while another choice of orbitals often changes a share by 10 to 60% of itself."}, "notes": ["Our DFT code projects the states on free atoms' orbitals, made orthogonal by Löwdin's method, and our own script averages over energy, so counts and shares are approximate.", "A shell's centre is the mean energy of the middle 80% of its filled states, over all its element's atoms, and its marks are the means around their 10% and 90% points. Its count includes its share of the bonds, so a formally empty shell has one too.", "What a shell has below the lowest energy that is counted, as in the 2s bands of N, O and F, is left out, so its count can be short.", "Energies are from the valence-band top, and states are counted down to −12 eV. A shell may have gaps between its marks, so its centre is a mean and needn't be a level. Weight in a distant band can pull a mark far out, and the centre too.", "The U lowers the filled states of the shell that it acts on and raises the empty ones, so these figures depend on its size.", "The shares of the highest filled and the lowest empty state are means over any states that are degenerate with them. Those within 0.3 eV can differ, since a flatter band nearby can outweigh that state.", "The rest of the states lies in shells that aren't named, such as most elements' outer s, or in no orbital, as between the atoms. Most metals' empty p shells aren't projected on, so their neighbours' counts and shares take in part of that weight.", "The remaining notes are on the crystal's structure and ground state.", "In our tests on oxides of divalent Mn or Ni, the gap in r²SCAN with a U was mostly too narrow, by up to 1.8 eV.", "r²SCAN+U can choose the wrong magnetic order, or give one to a crystal that really has none."], "caution": "The crystal's structure or ground state is in some doubt; see the notes after the results.", "values": {"filled_shells": {"Ni 3d": {"electrons_per_atom": 8.1, "centre_eV": -2.95, "lower_mark_eV": -5.6, "upper_mark_eV": -1.1}, "S 3p": {"electrons_per_atom": 1.2, "centre_eV": -6.31, "lower_mark_eV": -7.5, "upper_mark_eV": -3.2}, "O 2p": {"electrons_per_atom": 4.9, "centre_eV": -3.18, "lower_mark_eV": -7.4, "upper_mark_eV": -0.6}}, "shares_within_0.3_eV_of_the_valence_band_top_percent": {"O 2p": 91, "Ni 3d": 8, "the rest": 1}, "shares_within_0.3_eV_of_the_conduction_band_bottom_percent": {"O 2p": 83, "Ni 3d": 15, "the rest": 2}, "shares_of_the_highest_filled_state_percent": {"O 2p": 84, "Ni 3d": 15, "the rest": 1}, "shares_of_the_lowest_empty_state_percent": {"O 2p": 83, "Ni 3d": 15, "the rest": 2}, "other_spins_edge_below_the_valence_band_top_eV": 0.15, "other_spins_edge_above_the_conduction_band_bottom_eV": 0.03, "top_and_bottom_have_opposite_spins": false}, "structure": {"cell": {"a": 8.165, "b": 8.151, "c": 8.807, "alpha": 90.16, "beta": 117.11, "gamma": 119.42}, "sites": [["Li", "1a", 0, 0, 0], ["Li", "1a", 0.0834, 0.926, 0.6874], ["Li", "1a", 0.3113, 0.7514, -0.0017], ["Ni", "1a", 0.0642, 0.4129, 0.167], ["Ni", "1a", 0.6603, 0.2151, 0.555], ["Ni", "1a", 0.6877, 0.7228, 0.0951], ["S", "1a", 0.1726, 0.1216, 0.3736], ["S", "1a", 0.1668, 0.3254, 0.8783], ["S", "1a", 0.5701, 0.8103, 0.3734], ["S", "1a", 0.5975, 0.0299, 0.8854], ["S", "1a", 0.8659, 0.6031, 0.8798], ["S", "1a", 0.882, 0.5312, 0.3771], ["O", "1a", 0.0085, 0.6785, 0.5457], ["O", "1a", 0.0183, 0.9364, 0.2223], ["O", "1a", 0.0383, 0.5631, 0.3203], ["O", "1a", 0.0519, 0.5851, 0.0146], ["O", "1a", 0.0886, 0.2535, 0.3347], ["O", "1a", 0.1101, 0.2766, 0.0237], ["O", "1a", 0.1789, 0.0839, 0.5363], ["O", "1a", 0.2385, 0.1968, 0.8677], ["O", "1a", 0.3416, 0.5367, 0.9367], ["O", "1a", 0.3868, 0.9367, 0.8761], ["O", "1a", 0.387, 0.216, 0.3894], ["O", "1a", 0.3926, 0.6, 0.3244], ["O", "1a", 0.4974, 0.9394, 0.3884], ["O", "1a", 0.5733, 0.0595, 0.716], ["O", "1a", 0.6081, 0.8463, 0.2196], ["O", "1a", 0.6868, 0.9029, 0.9324], ["O", "1a", 0.6959, 0.543, 0.2386], ["O", "1a", 0.7156, 0.5715, 0.941], ["O", "1a", 0.747, 0.2206, 0.0313], ["O", "1a", 0.7422, 0.4612, 0.7078], ["O", "1a", 0.767, 0.3285, 0.387], ["O", "1a", 0.7665, 0.8524, 0.5335], ["O", "1a", 0.9731, 0.2825, 0.7122], ["O", "1a", 0.9847, 0.8051, 0.871]], "relaxed_in": "r²SCAN+U (U = 2.4 eV on Ni)", "starting_structure": "a calculated one from the Alexandria database"}, "ground_state": {"method": "r²SCAN+U", "program": "our DFT code", "energy_above_hull_meV_per_atom": 83, "magnetic_order": "ferrimagnetic", "kind_of_order_is_decided_in_this_method": false}, "notes_on_the_results": {"notes": ["The remaining notes are on the crystal's structure and ground state.", "The magnetic order is undecided, since the lowest states are too close to rank with confidence.", "The electrons with a U may settle in several states, and this is the lowest that a search found in this cell."]}, "run_times": {"this_property": ["Our DFT code, r²SCAN+U single point with density of states (36 atoms, 100 k-points, 576-point k-mesh for the density of states, spin-polarised): 17 min on 16 vCPUs (Intel Xeon)."]}}